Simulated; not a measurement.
{"formula": "Mo2TeS3", "space_group": "P3m1", "property": "orbital make-up of the electronic states", "method": {"name": "r²SCAN+rVV10, with Löwdin's projections of the states", "program": "our DFT code", "known_error": "In our tests on 61 crystals, our DFT code and VASP agreed within 0.05 eV on a centre and 1 point on a share nine times in ten, but another choice of orbitals often changes a share by 10 to 60% of itself, and typically moves a centre by 0.1 eV, or by 0.3 for an early metal's d and 0.7 for a metal's p."}, "notes": ["Our DFT code projects the states on free atoms' orbitals, made orthogonal by Löwdin's method, and our own script averages over energy, so counts and shares are approximate.", "A shell's centre is the mean energy of the middle 80% of its filled states, over all its element's atoms, and its marks are the means around their 10% and 90% points. Its count includes its share of the bonds, so a formally empty shell has one too.", "Energies are from the valence-band top, and states are counted down to −17 eV. A shell may have gaps between its marks, so its centre is a mean and needn't be a level. Weight in a distant band can pull a mark far out, and the centre too.", "The shares of the highest filled and the lowest empty state are means over any states that are degenerate with them. Those within 0.3 eV can differ, since a flatter band nearby can outweigh that state.", "The rest of the states lies in shells that aren't named, such as most elements' outer s, or in no orbital, as between the atoms. Most metals' empty p shells aren't projected on, so their neighbours' counts and shares take in part of that weight.", "These states are calculated without spin–orbit coupling, which would split Te 5p."], "caution": "The crystal's structure or ground state is in some doubt; see the notes after the results.", "values": {"filled_shells": {"Mo 4d": {"electrons_per_atom": 5.2, "centre_eV": -3.53, "lower_mark_eV": null, "upper_mark_eV": -1.0}, "Te 5s": {"electrons_per_atom": 1.8, "centre_eV": -11.74, "lower_mark_eV": -13.6, "upper_mark_eV": -6.0}, "Te 5p": {"electrons_per_atom": 4.0, "centre_eV": -3.73, "lower_mark_eV": -6.9, "upper_mark_eV": -1.2}, "S 3p": {"electrons_per_atom": 4.3, "centre_eV": -4.13, "lower_mark_eV": -6.3, "upper_mark_eV": -1.9}}, "shares_within_0.3_eV_of_the_valence_band_top_percent": {"Mo 4d": 48, "S 3p": 46, "Te 5s": 1, "the rest": 4}, "shares_within_0.3_eV_of_the_conduction_band_bottom_percent": {"Mo 4d": 82, "S 3p": 12, "the rest": 6}, "shares_of_the_highest_filled_state_percent": {"Mo 4d": 51, "S 3p": 43, "Te 5s": 1, "the rest": 4}, "shares_of_the_lowest_empty_state_percent": {"Mo 4d": 82, "S 3p": 11, "the rest": 7}}, "structure": {"cell": {"a": 3.259, "c": 12.854}, "sites": [["Mo", "1a", 0, 0, 0], ["Mo", "1b", "1/3", "2/3", 0.4737], ["Te", "1a", 0, 0, 0.624], ["S", "1a", 0, 0, 0.3572], ["S", "1b", "1/3", "2/3", 0.1192], ["S", "1b", "1/3", "2/3", 0.8811]], "relaxed_in": "r²SCAN+rVV10", "starting_structure": "a calculated one from the Materials Project"}, "ground_state": {"method": "r²SCAN+rVV10", "program": "our DFT code", "energy_above_hull_meV_per_atom": 55, "magnetic_order": "none"}, "notes_on_the_results": {"notes": ["Part of Mo 4d lies far down, among the s bands, which pull its lower mark down to −8.4 eV, so that isn't given as a value.", "The remaining notes are on the crystal's structure and ground state.", "Learned potentials relaxed some other structures of this formula and put them higher, and DFT didn't calculate them, so one may still be lower.", "In r²SCAN+rVV10, a gap as narrow as this crystal's is often half the real one, or less."]}, "run_times": {"this_property": ["Our DFT code, r²SCAN+rVV10 single point with density of states (6 atoms, 300 k-points, 2,000-point k-mesh for the density of states): 18 s on 16 vCPUs (AMD EPYC)."]}}